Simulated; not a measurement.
{"formula": "LiIO3", "space_group": "Pna2_1", "property": "Raman spectrum", "method": {"name": "harmonic modes at Γ, from force constants, Born charges and Raman tensors by perturbation theory in r²SCAN, with Placzek's formula for a powder's areas at 532 nm and 300 K, off resonance", "program": "The DFT code, with our own scripts for the modes, their symmetries and their areas", "known_error": "In our tests on 40 insulators, half of 110 measured Raman lines were met within 1.4%, and nine in ten within 7%; the line of largest area was the one that is measured strongest in 8 of 10 crystals (whose spectra we took from memory), and no efficiency was set against a measured one."}, "notes": ["Strongest means of largest area. Widths aren't calculated, and a narrow line may stand taller.", "Only a few kinds of bond are examined in naming a mode's motion, so it may also stretch others.", "Polar modes are given at their transverse frequencies, with only the Raman area that is scattered within about 15 cm⁻¹ of those. Their longitudinal and oblique waves scatter at other frequencies, and are left out of the lines, the total and the shares.", "Stability away from Γ wasn't calculated.", "The values leave out spin–orbit coupling.", "The remaining notes are on the crystal's structure and ground state.", "The gap in r²SCAN is typically 20 to 30% too narrow, by our tests."], "caution": "Some of these results are doubtful; see the notes after them.", "structure": {"cell": {"a": 9.383, "b": 5.813, "c": 5.224}, "sites": [["Li", "4a", 0.0182, 0.0813, 0], ["I", "4a", 0.1808, 0.5727, 0.0411], ["O", "4a", 0.0763, 0.3515, 0.1978], ["O", "4a", 0.1225, 0.8249, 0.2139], ["O", "4a", 0.1522, 0.0274, 0.7043]], "relaxed_in": "r²SCAN", "starting_structure": "a calculated one from the Materials Project"}, "values": {"lines_allowed_by_symmetry": 57, "strongest_line_cm-1": 820, "strongest_line_percent_of_area": 16, "strongest_line_efficiency_1e-9_per_cm_per_sr": 230, "total_efficiency_1e-9_per_cm_per_sr": 1400, "lines": [{"frequency_cm-1": 24, "symmetry": "A2", "area_percent_of_strongest": null, "kinetic_energy_and_motion": "O 94%; turns IO₃ groups"}, {"frequency_cm-1": 50, "symmetry": "A1", "area_percent_of_strongest": null, "kinetic_energy_and_motion": "I 73%, O 25%; shifts IO₃ groups"}, {"frequency_cm-1": 57, "symmetry": "B2", "area_percent_of_strongest": "<1", "kinetic_energy_and_motion": "I 70%, O 30%; shifts IO₃ groups"}, {"frequency_cm-1": 67, "symmetry": "A1", "area_percent_of_strongest": 57, "kinetic_energy_and_motion": "I 64%, O 35%; shifts IO₃ groups"}, {"frequency_cm-1": 72, "symmetry": "A2", "area_percent_of_strongest": 14, "kinetic_energy_and_motion": "I 71%, O 27%; shifts IO₃ groups"}, {"frequency_cm-1": 75, "symmetry": "B1", "area_percent_of_strongest": "<1", "kinetic_energy_and_motion": "I 68%, O 29%; shifts IO₃ groups"}, {"frequency_cm-1": 98, "symmetry": "B2", "area_percent_of_strongest": "<1", "kinetic_energy_and_motion": "I 61%, O 38%; shifts IO₃ groups"}, {"frequency_cm-1": 101, "symmetry": "A2", "area_percent_of_strongest": 16, "kinetic_energy_and_motion": "I 63%, O 33%; shifts IO₃ groups"}, {"frequency_cm-1": 123, "symmetry": "B1", "area_percent_of_strongest": "<1", "kinetic_energy_and_motion": "I 60%, O 39%; shifts IO₃ groups"}, {"frequency_cm-1": 128, "symmetry": "B2", "area_percent_of_strongest": 6, "kinetic_energy_and_motion": "O 73%, I 27%; turns IO₃ groups"}, {"frequency_cm-1": 132, "symmetry": "A2", "area_percent_of_strongest": 1, "kinetic_energy_and_motion": "I 80%, O 19%; shifts IO₃ groups"}, {"frequency_cm-1": 132, "symmetry": "B1", "area_percent_of_strongest": 6, "kinetic_energy_and_motion": "O 83%, I 16%; turns IO₃ groups"}, {"frequency_cm-1": 159, "symmetry": "A1", "area_percent_of_strongest": "<1", "kinetic_energy_and_motion": "O 90%; turns IO₃ groups"}, {"frequency_cm-1": 165, "symmetry": "A2", "area_percent_of_strongest": "<1", "kinetic_energy_and_motion": "O 74%, I 16%; turns IO₃ groups"}, {"frequency_cm-1": 176, "symmetry": "B1", "area_percent_of_strongest": "<1", "kinetic_energy_and_motion": "O 88%; turns IO₃ groups"}, {"frequency_cm-1": 181, "symmetry": "B2", "area_percent_of_strongest": "<1", "kinetic_energy_and_motion": "O 90%; turns IO₃ groups"}, {"frequency_cm-1": 192, "symmetry": "B1", "area_percent_of_strongest": 1, "kinetic_energy_and_motion": "O 79%, I 18%; turns IO₃ groups"}, {"frequency_cm-1": 202, "symmetry": "A1", "area_percent_of_strongest": 14, "kinetic_energy_and_motion": "O 91%; turns IO₃ groups"}, {"frequency_cm-1": 211, "symmetry": "A2", "area_percent_of_strongest": "<1", "kinetic_energy_and_motion": "O 85%; turns IO₃ groups"}, {"frequency_cm-1": 235, "symmetry": "A1", "area_percent_of_strongest": 3, "kinetic_energy_and_motion": "O 81%; turns IO₃ groups"}, {"frequency_cm-1": 255, "symmetry": "B2", "area_percent_of_strongest": 2, "kinetic_energy_and_motion": "O 81%; turns IO₃ groups"}, {"frequency_cm-1": 268, "symmetry": "A1", "area_percent_of_strongest": 16, "kinetic_energy_and_motion": "Li 82%"}, {"frequency_cm-1": 277, "symmetry": "A2", "area_percent_of_strongest": 1, "kinetic_energy_and_motion": "Li 91%"}, {"frequency_cm-1": 293, "symmetry": "A1", "area_percent_of_strongest": 3, "kinetic_energy_and_motion": "O 81%; bends IO₃ groups"}, {"frequency_cm-1": 295, "symmetry": "B1", "area_percent_of_strongest": 7, "kinetic_energy_and_motion": "O 69%, Li 28%; bends IO₃ groups"}, {"frequency_cm-1": 303, "symmetry": "B2", "area_percent_of_strongest": 17, "kinetic_energy_and_motion": "O 90%; bends IO₃ groups"}, {"frequency_cm-1": 310, "symmetry": "A1", "area_percent_of_strongest": 19, "kinetic_energy_and_motion": "Li 53%, O 37%"}, {"frequency_cm-1": 315, "symmetry": "A2", "area_percent_of_strongest": "<1", "kinetic_energy_and_motion": "O 76%, Li 17%; bends IO₃ groups"}, {"frequency_cm-1": 325, "symmetry": "A2", "area_percent_of_strongest": 26, "kinetic_energy_and_motion": "O 82%; bends IO₃ groups"}, {"frequency_cm-1": 329, "symmetry": "B2", "area_percent_of_strongest": 20, "kinetic_energy_and_motion": "O 79%, Li 16%; bends IO₃ groups"}, {"frequency_cm-1": 330, "symmetry": "B1", "area_percent_of_strongest": 24, "kinetic_energy_and_motion": "O 85%; bends IO₃ groups"}, {"frequency_cm-1": 332, "symmetry": "A1", "area_percent_of_strongest": 30, "kinetic_energy_and_motion": "O 78%, Li 20%; bends IO₃ groups"}, {"frequency_cm-1": 345, "symmetry": "B1", "area_percent_of_strongest": 3, "kinetic_energy_and_motion": "Li 65%, O 31%"}, {"frequency_cm-1": 353, "symmetry": "B2", "area_percent_of_strongest": 3, "kinetic_energy_and_motion": "Li 64%, O 28%"}, {"frequency_cm-1": 357, "symmetry": "A2", "area_percent_of_strongest": "<1", "kinetic_energy_and_motion": "Li 66%, O 30%"}, {"frequency_cm-1": 369, "symmetry": "B2", "area_percent_of_strongest": 3, "kinetic_energy_and_motion": "O 62%, Li 32%; bends IO₃ groups"}, {"frequency_cm-1": 384, "symmetry": "B1", "area_percent_of_strongest": 3, "kinetic_energy_and_motion": "O 52%, Li 45%"}, {"frequency_cm-1": 394, "symmetry": "A2", "area_percent_of_strongest": 3, "kinetic_energy_and_motion": "O 64%, Li 34%; bends IO₃ groups"}, {"frequency_cm-1": 395, "symmetry": "A1", "area_percent_of_strongest": 8, "kinetic_energy_and_motion": "Li 52%, O 44%"}, {"frequency_cm-1": 423, "symmetry": "B1", "area_percent_of_strongest": 2, "kinetic_energy_and_motion": "Li 67%, O 30%"}, {"frequency_cm-1": 434, "symmetry": "A1", "area_percent_of_strongest": 4, "kinetic_energy_and_motion": "Li 63%, O 33%"}, {"frequency_cm-1": 444, "symmetry": "A2", "area_percent_of_strongest": "<1", "kinetic_energy_and_motion": "Li 53%, O 41%"}, {"frequency_cm-1": 455, "symmetry": "B2", "area_percent_of_strongest": "<1", "kinetic_energy_and_motion": "Li 79%, O 20%"}, {"frequency_cm-1": 479, "symmetry": "B2", "area_percent_of_strongest": 1, "kinetic_energy_and_motion": "Li 82%, O 15%"}, {"frequency_cm-1": 496, "symmetry": "B1", "area_percent_of_strongest": "<1", "kinetic_energy_and_motion": "Li 73%, O 23%"}, {"frequency_cm-1": 757, "symmetry": "A1", "area_percent_of_strongest": 13, "kinetic_energy_and_motion": "O 88%; stretches I–O antisymmetrically"}, {"frequency_cm-1": 767, "symmetry": "A2", "area_percent_of_strongest": 4, "kinetic_energy_and_motion": "O 87%; stretches I–O antisymmetrically"}, {"frequency_cm-1": 767, "symmetry": "A1", "area_percent_of_strongest": 75, "kinetic_energy_and_motion": "O 89%; stretches I–O antisymmetrically"}, {"frequency_cm-1": 769, "symmetry": "B2", "area_percent_of_strongest": 27, "kinetic_energy_and_motion": "O 87%; stretches I–O antisymmetrically"}, {"frequency_cm-1": 774, "symmetry": "B1", "area_percent_of_strongest": 19, "kinetic_energy_and_motion": "O 87%; stretches I–O antisymmetrically"}, {"frequency_cm-1": 790, "symmetry": "B1", "area_percent_of_strongest": 7, "kinetic_energy_and_motion": "O 86%; stretches I–O antisymmetrically"}, {"frequency_cm-1": 796, "symmetry": "B2", "area_percent_of_strongest": 10, "kinetic_energy_and_motion": "O 89%; stretches I–O antisymmetrically"}, {"frequency_cm-1": 814, "symmetry": "B2", "area_percent_of_strongest": 29, "kinetic_energy_and_motion": "O 92%; stretches I–O"}, {"frequency_cm-1": 819, "symmetry": "A2", "area_percent_of_strongest": "<1", "kinetic_energy_and_motion": "O 92%; stretches I–O"}, {"frequency_cm-1": 820, "symmetry": "A1", "area_percent_of_strongest": 100, "kinetic_energy_and_motion": "O 92%; stretches I–O"}, {"frequency_cm-1": 833, "symmetry": "B1", "area_percent_of_strongest": 28, "kinetic_energy_and_motion": "O 93%; stretches I–O symmetrically"}, {"frequency_cm-1": 860, "symmetry": "A2", "area_percent_of_strongest": "<1", "kinetic_energy_and_motion": "O 88%; stretches I–O antisymmetrically"}], "optical_modes_by_where_symmetry_allows_them": {"Raman": "15A2", "Raman and infrared": "14A1 + 14B1 + 14B2"}, "mean_electronic_permittivity": 3.17}, "measured": ["Measured on LiIO3 (P63): electronic permittivity 3.61 (in the basal plane, measured optical dielectric tensor).", "Measured on LiIO3 (P63): electronic permittivity 3.06 (along c, measured optical dielectric tensor)."], "ground_state": {"method": "r²SCAN", "program": "dft", "energy_above_hull_meV_per_atom": 0, "magnetic_order": "none"}, "notes_on_the_results": {"notes": ["Its lines under 50 cm⁻¹ aren't counted among the strongest, in the shares or in the efficiencies. They lie close to the laser's own line, and their areas go nearly as the inverse square of an unsure frequency. As calculated, and in percent of the strongest line above 50 cm⁻¹, those areas are 13 at 24 and 61 at 50 cm⁻¹.", "The line at 767 cm⁻¹ is 75% as strong as the strongest, so the calculation's error could make them change places.", "In the vibration at 820 cm⁻¹, with the largest move of an atom taken as 0.1 Å, the first-order changes of length include +0.02 to +0.11 Å for I–O (1.80 to 1.81 Å long) and −0.09 to −0.02 Å for Li–O (1.96 to 2.10 Å long, and changing most at 2.02).", "For the three strongest lines above 50 cm⁻¹, the sites with at least 15% of the kinetic energy are: O3 (64%) and O2 (25%) in the A1 line at 820 cm⁻¹; O1 (52%), O2 (19%) and O3 (18%) in the A1 line at 767 cm⁻¹; I (64%) and O1 (18%) in the A1 line at 67 cm⁻¹. An element's sites are numbered in the structure's order."]}, "run_times": {"this_property": ["r²SCAN DFPT Γ-point phonons, permittivity and Born charges with their ground state (20 atoms, 36 k-points, further k-points of its own for the field's response): 62 s on 16 vCPUs (Intel Xeon).", "r²SCAN DFPT Raman tensors and χ⁽²⁾ with their ground state (20 atoms, 18 k-points, 48-point k-mesh for the density and further k-points of its own for the field's response): 1.7 min on 16 vCPUs (Intel Xeon).", "Together these used 44 vCPU-minutes."]}}